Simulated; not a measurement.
{"formula": "GeSb4Te6S", "space_group": "P-3m1", "property": "band gap", "method": {"name": "HSE06, without phonons or spin–orbit coupling, but for the values that name the coupling", "program": "dft", "known_error": "In our tests on 27 semiconductors to which it gave under 1 eV, HSE06 missed the measured gap by 0.2 eV on average."}, "notes": ["HSE06's band edges were sought on its k-mesh, at points where the ground state's bands lie at or near their edges, and where its own levels pointed to a narrower gap. So a place that symmetry doesn't fix is usually taken from those bands, and is only rough.", "The change that spin–orbit coupling makes to the gap is from HSE06 made self-consistent with it.", "The gap with the coupling is the one to compare with measurement.", "In our tests on 16 gaps under 4 eV, HSE06 with the coupling was 0.2 eV narrower than measured on average, and it can be 1 eV narrower in an ionic crystal.", "Coordinates of k are in the reciprocal axes of the conventional cell."], "caution": "Some of these results are doubtful; see the notes after them.", "values": {"band_gap_eV": 0.48, "gap_type": "indirect, but nearly direct", "valence_top_at": "A", "conduction_bottom_at": "near k = (0, 0.04, 0.11)", "least_direct_gap_eV": 0.49, "least_direct_gap_at": "A", "band_gap_with_spin_orbit_eV": 0.16, "gap_type_with_spin_orbit": "direct, or nearly so", "least_direct_gap_with_spin_orbit_eV": 0.16}, "structure": {"cell": {"a": 4.217, "c": 23.745}, "sites": [["Ge", "1a", 0, 0, 0], ["Sb", "2d", "1/3", "2/3", 0.1566], ["Sb", "2d", "1/3", "2/3", 0.4313], ["Te", "2c", 0, 0, 0.229], ["Te", "2d", "1/3", "2/3", 0.6412], ["Te", "2d", "1/3", "2/3", 0.9288], ["S", "1b", 0, 0, 0.5]], "relaxed_in": "r²SCAN+rVV10", "starting_structure": "a calculated one, made by putting other elements into a structure from the Materials Project or the Crystallography Open Database and relaxing it with the learned potential PET-OMat"}, "ground_state": {"method": "r²SCAN+rVV10", "program": "dft", "energy_above_hull_meV_per_atom": 18, "band_gap_eV": 0.29, "band_gap_with_spin_orbit_eV": 0.0, "magnetic_order": "none"}, "notes_on_the_results": {"notes": ["At their nearest, the two edges' k-points lie 0.13 Å⁻¹ apart.", "In so narrow a gap the coupling may have inverted the bands, which this calculation doesn't check."]}, "run_times": {"this_property": ["HSE06 single point with band energies, 8 runs (12 atoms): from 27 s (25 k-points, bands at 5 k-points) to 1.7 min (98 k-points, bands at 9 k-points) on 16 vCPUs, summing to 7.5 min.", "HSE06+SOC single point with band energies, 5 runs (12 atoms, 25 k-points): from 1.8 min (bands at 2 k-points) to 3.6 min (bands at 9 k-points) on 32 vCPUs (AMD EPYC), summing to 13 min.", "Together these used 9.2 vCPU-hours."]}}